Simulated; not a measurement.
{"formula": "La5MgZn4", "space_group": "P4/mmm", "property": "magnetic ground state among collinear orders", "method": {"name": "r²SCAN", "program": "dft", "known_error": "On metals with no moment on V to Ni or in an f shell in our tests, it told rightly whether a magnet has a net moment or is an antiferromagnet in 4 of 7, gave moments to 7 of 18 that have no magnetic order, and made weak magnets' moments several times too large. Its competing phases and elements may have used any of our builds. Put on one zero, their energies agreed within 0.13 meV per atom in nine of ten, but about one magnetic run in fifty ended in another state."}, "values": {"magnetic_order": "none", "kind_of_order_is_decided_in_this_method": true, "net_moment_μB_per_formula_unit": 0.0}, "structure": {"cell": {"a": 3.779, "c": 19.188}, "sites": [["La", "1a", 0, 0, 0], ["La", "2g", 0, 0, 0.1944], ["La", "2g", 0, 0, 0.3837], ["Mg", "1d", 0.5, 0.5, 0.5], ["Zn", "2h", 0.5, 0.5, 0.0972], ["Zn", "2h", 0.5, 0.5, 0.2925]], "relaxed_in": "r²SCAN", "starting_structure": "a calculated one from the Alexandria database"}, "ground_state": {"method": "r²SCAN", "program": "dft", "energy_above_hull_meV_per_atom": 0}, "notes_on_the_results": {"notes": ["No lower state came from starting with parallel or opposed spins."]}}